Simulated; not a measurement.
{"formula": "Pt5ZnP", "space_group": "P4/mmm", "property": "surface energy and work function", "of": {"face": "(1 0 0)", "terminations": ["Pt2Zn, with Pt3P at 1.94 Å beneath it as cut", "Pt3P, with Pt2Zn at 1.94 Å beneath it as cut"]}, "method": {"name": "r²SCAN on a slab", "program": "dft", "known_error": "In our r²SCAN tests, work functions were 0.2 eV too low on average and up to 0.7 (37 faces of 16 crystals), and five elements' mean surface energies within 21% of measurement; compounds' are untested."}, "notes": ["The surface stress is rough: in our test on one face of a metal, it went from 0.8 to 1.9 N/m with the mesh and the thickness.", "The cut breaks 22.2 Pt–Pt (2.75 to 2.80 Å), 14.8 Pt–Zn (2.75 to 2.80 Å) and 7.4 Pt–P (2.43 Å) bonds per nm², for the two new faces together.", "The slab's two sides differ, so its energy and stress are their means, and any pair of numbers is in the order of the terminations.", "The slab is bare and stoichiometric. A learned potential (PET-OMat) chose its cut and starting positions, from which r²SCAN relaxed it, with its middle held. A reconstruction may have been missed, and no other thickness was tried.", "The values leave out spin–orbit coupling."], "structure": {"cell": {"a": 3.888, "c": 6.944}, "sites": [["Pt", "1a", 0, 0, 0], ["Pt", "4i", 0, 0.5, 0.2908], ["Zn", "1c", 0.5, 0.5, 0], ["P", "1b", 0, 0, 0.5]], "relaxed_in": "r²SCAN", "starting_structure": "a calculated one from the Materials Project", "slab": {"atoms": 28, "thickness_A": 15.6, "surface_cell": {"a": 3.89, "b": 6.94, "gamma": 90.0}}}, "values": {"mean_surface_energy_J_per_m2": 1.91, "work_function_eV": [4.89, 5.38], "mean_tensile_surface_stress_averaged_over_directions_N_per_m": 2.4, "outer_atoms_move_out_from_slab_middle_A": [{"Pt": -0.05, "Zn": -0.04}, {"Pt": {"least": -0.15, "greatest": 0.0}, "P": 0.0}]}, "ground_state": {"method": "r²SCAN", "program": "dft", "energy_above_hull_meV_per_atom": 0, "magnetic_order": "none"}, "notes_on_the_results": {"notes": ["Another cut of this face gives 1.93 J/m²."]}, "run_times": {"this_property": ["The learned potential PET-OMat, first guess at the structure, which DFT may not use (7 atoms): 7 s on 4 vCPUs (Intel Xeon).", "The learned potential PET-OMat, screening and relaxations of candidate slabs, 3 runs (at most 112 atoms): from 42 s (1 face) to 3.5 min (13 faces) on 16 vCPUs (AMD EPYC), summing to 5.0 min.", "r²SCAN relaxation in a fixed cell, 5 runs (cell with vacuum): from 19 s (28 atoms, 49 k-points, 5 steps) to 99 s (28 atoms, 60 k-points, 8 steps) on 16 vCPUs (AMD EPYC), summing to 6.0 min.", "r²SCAN single point, 8 runs: from 18 s (14 atoms, 10×10×10 k-mesh) to 93 s (56 atoms, 49 k-points, cell with vacuum) on 16 vCPUs (AMD EPYC), summing to 6.9 min.", "r²SCAN single point, 2 runs (7 atoms): 46 s (1,904 k-points) and 70 s (1,960 k-points) on 4 vCPUs (AMD EPYC).", "Together these used 4.9 vCPU-hours.", "These runs were for 5 cuts of its faces together."]}}